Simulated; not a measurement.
{"formula": "Y2PdAg", "space_group": "P4/mmm", "property": "Bader charges", "method": {"name": "r²SCAN, with Bader's analysis of the density", "program": "our DFT code", "known_error": "In our tests on over 100 crystals, our DFT code's and VASP's mean charges of an element differed by 0.01 e in the median, and by about 0.3 e at most, in perchlorates, where our DFT code's match a calculation with all the electrons."}, "notes": ["A Bader charge is not an oxidation state: in a salt it's usually smaller, and in an alloy it also counts how the atoms share the space.", "Our own script averages the atoms' charges, and gives any maximum of the density on a bond between two like atoms of a non-metal or metalloid to those atoms.", "Electrons between the atoms, as in an electride, count as an atom's unless the density has a maximum there."], "values": {"mean_charges_e": {"Y": 1.62, "Pd": -1.79, "Ag": -1.46}, "mean_basin_volumes_Å3": {"Y": 16.3, "Pd": 28.6, "Ag": 29.2}}, "structure": {"cell": {"a": 3.553, "c": 7.164}, "sites": [["Y", "2g", 0, 0, 0.2388], ["Pd", "1c", 0.5, 0.5, 0], ["Ag", "1d", 0.5, 0.5, 0.5]], "relaxed_in": "r²SCAN", "starting_structure": "a calculated one from the Alexandria database"}, "ground_state": {"method": "r²SCAN", "program": "our DFT code", "energy_above_hull_meV_per_atom": 22, "magnetic_order": "none"}, "run_times": {"this_property": ["Our DFT code, r²SCAN single point with Bader charges (4 atoms, 2,366 k-points): 18 s on 4 vCPUs (AMD EPYC)."]}}